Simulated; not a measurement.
{"formula": "YbCo2", "space_group": "Fd-3m", "property": "electric field gradients and quadrupole couplings", "method": {"name": "r²SCAN", "program": "dft", "known_error": "In our tests on 74 crystals, none a known magnet or with a U, 83 quadrupole couplings lay typically 10% from the measured ones, but small ones can be far off, and in four salts with nearly degenerate d orbitals Fe's Mössbauer splittings were mostly 1.6 to 3 times too large."}, "notes": ["The gradients are for atoms at rest. Vzz is the tensor's principal value of largest size. A coupling is the size of eQVzz/h, for the isotope's tabulated quadrupole moment Q (Stone, IAEA, INDC(NDS)-0833, 2021).", "Spin–orbit coupling is left out, which can move the gradients at and beside Yb. In our tests it moved some heavy elements' by next to nothing, and Bi's in Bi₂Se₃ by over half.", "The gradients are those of the magnetic state, whose order, uneven filling of the orbitals or slight distortion can give a site a gradient or an asymmetry that the structure's symmetry forbids. Where it makes a site's atoms differ, the largest is given. An NQR line leaves out the hyperfine field of that order, which would split it.", "The remaining notes are on the crystal's structure and ground state.", "r²SCAN binds trivalent Yb too weakly, by about 0.6 eV for each Yb atom beyond its usual error, and divalent YbCl₂ by 0.4, in our tests against measurement. It also puts Yb's filled 4f levels too high, which narrows the gap of a compound of divalent Yb or closes it.", "r²SCAN can give a metal moments that are too large, or that the real one lacks, and can choose the wrong order."], "caution": "The crystal's structure or ground state is in some doubt; see the notes after the results.", "values": {"sites": {"Yb": {"Vzz_1e21_V_per_m2": 0.0}, "Co": {"Vzz_1e21_V_per_m2": -1.57, "asymmetry": 0.0, "Vzz_axis": "along ⟨111⟩", "isotope": "59Co", "quadrupole_coupling_size_MHz": 16.0, "highest_NQR_line_MHz": 3.42}}}, "structure": {"origin_choice": 2, "cell": {"a": 7.106}, "sites": [["Yb", "8a", 0.125, 0.125, 0.125], ["Co", "16d", 0.5, 0.5, 0.5]], "relaxed_in": "r²SCAN", "starting_structure": "a measured one from the Crystallography Open Database"}, "ground_state": {"method": "r²SCAN", "program": "dft", "energy_above_hull_meV_per_atom": 0, "magnetic_order": "ferromagnetic"}, "notes_on_the_results": {"notes": ["Among the atoms of Co, Vzz lies along 4 different directions.", "By Löwdin's projections, Co's d orbitals hold 7.75 electrons, and dxy + dx²−y² − (dxz + dyz)/2 − dz² is +0.16, with z along the axis of Vzz. These counts move charge from anions to cations, so they compare only between sites with like neighbours, and to about 0.03 electron. A positive imbalance makes Vzz more positive, but uneven p orbitals, which aren't counted, often outweigh it.", "The remaining notes are on the crystal's structure and ground state.", "Spin–orbit coupling takes the ground state's density of states at the Fermi level from 1.10 to 1.49 per eV per atom. So large a change may come from a sharp peak, and is then unreliable."]}, "run_times": {"this_property": ["r²SCAN single point with electric field gradients, 2 runs (6 atoms, spin-polarised): 51 s (13×13×13 k-mesh) and 79 s (16×16×16 k-mesh) on 4 vCPUs (AMD EPYC).", "r²SCAN single point (6 atoms, 1,024 k-points, spin-polarised): 44 s on 4 vCPUs (AMD EPYC).", "Together these used 12 vCPU-minutes."]}}